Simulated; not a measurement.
{"formula": "Ti6PdSe2", "space_group": "P-62m", "property": "orbital make-up of the electronic states", "method": {"name": "r²SCAN, with Löwdin's projections of the states", "program": "our DFT code", "known_error": "In our tests on 61 crystals, our DFT code and VASP agreed within 0.05 eV on a centre and 1 point on a share nine times in ten, but another choice of orbitals often changes a share by 10 to 60% of itself, and typically moves a centre by 0.1 eV, or by 0.3 for an early metal's d and 0.7 for a metal's p."}, "notes": ["Our DFT code projects the states on free atoms' orbitals, made orthogonal by Löwdin's method, and our own script averages over energy, so counts and shares are approximate.", "A shell's centre is the mean energy of the middle 80% of its filled states, over all its element's atoms, and its marks are the means around their 10% and 90% points. Its count includes its share of the bonds, so a formally empty shell has one too.", "Energies are from the Fermi level, and states are counted down to −12 eV, or −17 for Ti 3d and Se 4p. A shell may have gaps between its marks, so its centre is a mean and needn't be a level. Weight in a distant band can pull a mark far out, and the centre too.", "Densities of states are of both spins, and are converged to about 5%, except beside narrow peaks and in dips. Those at the Fermi level are averaged over about 0.1 eV, so beside a steep edge they take in its tail.", "The rest of the states lies in shells that aren't named, such as most elements' outer s, or in no orbital, as between the atoms. Most metals' empty p shells aren't projected on, so their neighbours' counts and shares take in part of that weight.", "These states are calculated without spin–orbit coupling, which would split Se 4p."], "values": {"filled_shells": {"Ti 3d": {"electrons_per_atom": 3.0, "centre_eV": -1.64, "lower_mark_eV": -5.4, "upper_mark_eV": -0.3}, "Pd 4d": {"electrons_per_atom": 9.0, "centre_eV": -4.61, "lower_mark_eV": -5.1, "upper_mark_eV": -3.8}, "Se 4p": {"electrons_per_atom": 4.5, "centre_eV": -5.88, "lower_mark_eV": -7.1, "upper_mark_eV": -3.9}}, "states_at_the_fermi_level_per_eV_per_atom": 0.48, "mean_states_per_eV_per_atom_in_ranges_from_the_fermi_level": {"−1.5 to 0 eV": 0.98, "−0.3 to 0 eV": 0.64, "0 to 0.3 eV": 0.5, "0 to 1.5 eV": 1.01}, "shares_at_the_fermi_level_percent": {"Ti 3d": 87, "Pd 4d": 4, "Se 4p": 2, "the rest": 8}, "states_at_the_fermi_level_per_eV_per_atom_of_its_element": {"Ti 3d": 0.62, "Pd 4d": 0.16, "Se 4p": 0.042}}, "structure": {"cell": {"a": 6.975, "c": 3.465}, "sites": [["Ti", "3f", 0.4172, 0, 0], ["Ti", "3g", 0.7392, 0, 0.5], ["Pd", "1a", 0, 0, 0], ["Se", "2d", "1/3", "2/3", 0.5]], "relaxed_in": "r²SCAN", "starting_structure": "a calculated one from the Open Quantum Materials Database"}, "ground_state": {"method": "r²SCAN", "program": "our DFT code", "energy_above_hull_meV_per_atom": 76, "magnetic_order": "none"}, "notes_on_the_results": {"notes": ["Within 1.5 eV of the Fermi level the density of states, per eV and atom and averaged over about 0.1 eV, is highest (1.63) at −1.15 eV. It stays above half of that from −1.33 to −0.28 eV. Within 1.5 eV of the Fermi level it is lowest (0.45) at +0.10 eV."]}, "run_times": {"this_property": ["Our DFT code, r²SCAN single point with density of states (9 atoms, 360 k-points, 2,299-point k-mesh for the density of states): 69 s on 4 vCPUs (AMD EPYC)."]}}